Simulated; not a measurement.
{"material": "amorphous MgAl₂O₄", "defect": "interstitial Cl", "method": "These results are calculated by density functional theory, in the hybrid HSE06 unless a key names another functional. The film is modelled by 6 periodic cells, with no surface, which were chosen from 8 for a low energy and a wide gap. First the learned potential PET-MAD-S 1.6 quenched them from the melt at about 60 K/ps, with springs to keep hot anions from pairing. r²SCAN then aged each by keeping whichever of over 100 local disturbances lowered it, and r²SCAN+rVV10 relaxed it to zero stress. Plain r²SCAN then relaxed its atoms once more. Each site is a random hollow of a cell. The film only relaxes about the defect, and isn't melted or annealed with it, so an impurity that was there during growth may be bonded otherwise. The search can move the defect by a bond or more, and to another place at each charge. Our plane-wave PAW DFT code relaxed each charge at fixed volume and spin, first in r²SCAN (500 eV) from distorted starts and from the neighbouring charges' structures, and then in HSE06 (450 eV) from the best of those, at the k-point (¼, ¼, ¼), with Γ too for the band edges. Spin–orbit coupling and zero-point motion are left out. Charged cells have Kumagai and Oba's correction, and vertical levels that of Gake et al., both in our own code, with the film's dielectric constants from perturbation theory in r²SCAN, at Γ in one to three of its cells.", "known_error": "In our tests, mostly on vacancies, H and main-group guests in oxides and nitrides, a site's thermodynamic level in HSE06 moved by 0.05 eV in VASP at the same structures (root mean square), by 0.2 in a cell four times as large, and by 0.2 with 60% more starts, which moved a mean of six sites by 0.1. Most hardly moved, and a few by 1 eV or more. Those starts moved HSE06's vertical levels by 0.4 eV, and formation energies in both HSE06 and r²SCAN by 0.2, apart from two sites in Si₃N₄. Where we compared them, HSE06's gaps of such cells lay from about 1.5 eV under measured ones (SiO₂ and AlN) to about 1 over (Nb₂O₅), so whether a level near an edge is in a real film's gap isn't settled.", "check_against_measurements": "In HSE06, eleven vertical levels in amorphous oxides were 0.9 eV from measured absorption, photoemission and detrapping energies (root mean square), which misses our bar of 0.6, though an absorption also has the attraction that these leave out. The error in a change was 1.2 eV, against 2.1 for predicting none. HSE06's thermodynamic levels in two silicate glasses failed against redox potentials in melts: under 80% of pairs were in order, and changes were worse than predicting none. A melt compensates each charge and these cells don't, and the errors follow the defect's charge, by about 1 eV for each unit.", "definitions": "A level is the Fermi level at which two relaxed charges are equal in energy, whatever barrier lies between them. A vertical level keeps the atoms of its first charge, and has no attraction between electron and hole. Each method's edges are its own highest filled and lowest empty levels of the same cell with nothing added. They can be tail states, and they and the film's own traps can lie on the miscoordinated atoms that a fast quench leaves. U is the level at which a charge gains an electron less that at which it loses one. It is given only at sites where every carrier is on or beside the defect, so its mean needn't be the difference of the mean levels. A carrier counts as spread if under about half of it lies in a sphere of 15 atoms' volume. So small a cell can't hold a shallow, hydrogen-like state. A state with no unpaired electron is spin-restricted. Each method has its own state of each charge, which is the lowest that it found, except that one with a spread carrier has to be 0.7 eV lower to count, and one with a carrier trapped elsewhere 0.5 eV. Charges that weren't tried can be lower, as the film itself can trap further carriers. A bond is any contact within 0.45 Å of the covalent radii's sum that no third atom bridges at over 80°. Formation energies have the Fermi level at the method's own valence edge, and exchange atoms with Cl₂ molecules. They leave out what the glass itself gained, where undoing the defect shows a gain.", "charges_tried": ["+1", "0", "−1"], "sites": 6, "levels": [{"charges": "+1/0", "above_valence_edge_in_hse06_ev": {"mean": 1.54, "standard_deviation": 0.45, "sites": 6}, "below_conduction_edge_in_hse06_ev": {"mean": 3.64, "standard_deviation": 0.41, "sites": 6}, "above_valence_edge_by_site_in_hse06_ev": [1.35, 1.94, 1.74, 1.76, 1.74, 0.7], "above_valence_edge_where_all_carriers_are_on_or_beside_the_defect_in_hse06_ev": {"mean": 1.7, "standard_deviation": 0.25, "sites": 4}, "above_valence_edge_in_r2scan_ev": {"mean": 0.48, "standard_deviation": 0.48, "sites": 6}, "notes_on_hse06": ["At 2 of the 6 sites a carrier lies mainly on the film's atoms beyond the defect's first neighbours at charge 0, in a trap that the film has anyway or that the defect made.", "At 1 of the 6 sites the spin changes on the atoms beside the Cl, and hardly on the Cl itself."]}, {"charges": "0/−1", "above_valence_edge_in_hse06_ev": {"mean": 1.2, "standard_deviation": 0.42, "sites": 6}, "below_conduction_edge_in_hse06_ev": {"mean": 3.98, "standard_deviation": 0.4, "sites": 6}, "above_valence_edge_by_site_in_hse06_ev": [0.89, 1.6, 1.83, 0.82, 1.09, 0.95], "above_valence_edge_where_all_carriers_are_on_or_beside_the_defect_in_hse06_ev": {"mean": 1.28, "standard_deviation": 0.51, "sites": 4}, "above_valence_edge_in_r2scan_ev": {"mean": 0.47, "standard_deviation": 0.42, "sites": 6}, "notes_on_hse06": ["At 2 of the 6 sites a carrier lies mainly on the film's atoms beyond the defect's first neighbours at charge 0, in a trap that the film has anyway or that the defect made.", "At 1 of the 6 sites the spin changes on the atoms beside the Cl, and hardly on the Cl itself."]}, {"charges": "+1/−1", "above_valence_edge_in_hse06_ev": {"mean": 1.37, "standard_deviation": 0.37, "sites": 6}, "below_conduction_edge_in_hse06_ev": {"mean": 3.81, "standard_deviation": 0.34, "sites": 6}, "above_valence_edge_by_site_in_hse06_ev": [1.12, 1.77, 1.78, 1.29, 1.41, 0.83], "above_valence_edge_in_r2scan_ev": {"mean": 0.48, "standard_deviation": 0.39, "sites": 6}}], "vertical_levels": [{"from_charge": "+1", "to_charge": "0", "above_valence_edge_in_hse06_ev": {"mean": 5.23, "standard_deviation": 0.25, "sites": 6}, "below_conduction_edge_in_hse06_ev": {"mean": -0.05, "standard_deviation": 0.33, "sites": 6}, "above_valence_edge_by_site_in_hse06_ev": [5.02, 5.22, 4.88, 5.33, 5.6, 5.3], "notes_on_hse06": ["At 3 of the 6 sites it lies within the conduction band."]}, {"from_charge": "0", "to_charge": "+1", "above_valence_edge_in_hse06_ev": {"mean": -0.64, "sites": 1}, "below_conduction_edge_in_hse06_ev": {"mean": 5.99, "sites": 1}, "above_valence_edge_by_site_in_hse06_ev": [null, -0.64, null, null, null, null], "notes_on_hse06": ["At 5 of the 6 sites there is no value, as a carrier lay away from the defect, the orbital nearest the gap wasn't the defect's, the changed state wasn't found on it, or a calculation failed. The mean leaves such sites out.", "At 1 of the 6 sites it lies within the valence band."]}, {"from_charge": "0", "to_charge": "−1", "above_valence_edge_in_hse06_ev": {"mean": 3.59, "standard_deviation": 0.33, "sites": 4}, "below_conduction_edge_in_hse06_ev": {"mean": 1.63, "standard_deviation": 0.33, "sites": 4}, "above_valence_edge_by_site_in_hse06_ev": [3.34, 3.88, 3.88, 3.27, null, null], "notes_on_hse06": ["At 2 of the 6 sites there is no value, as a carrier lay away from the defect, the orbital nearest the gap wasn't the defect's, the changed state wasn't found on it, or a calculation failed. The mean leaves such sites out."]}], "u_by_charge_in_hse06_ev": {"0": {"mean": -0.41, "standard_deviation": 0.42, "sites": 4}}, "states_in_hse06": [{"charge": "+1", "sites_by_where_its_carriers_lie": {"on or beside the defect": 6}, "sites_where_it_is_the_lowest_of_the_charges_tried_somewhere_in_the_gap": 6, "sites_by_unpaired_electrons": {"0": 6}, "sites_with_a_new_bond_between_anions": {"Cl–O": 6}, "bonds_of_the_added_Cl": {"O": {"mean_number": 1.0, "mean_length_angstrom": 1.67}, "Mg": {"mean_number": 0.8, "mean_length_angstrom": 2.55}, "Al": {"mean_number": 0.2, "mean_length_angstrom": 2.64}}, "formation_energy_in_hse06_ev": {"mean": 0.09, "standard_deviation": 0.5, "sites": 6}, "formation_energy_in_r2scan_ev": {"mean": 0.76, "standard_deviation": 0.51, "sites": 6}}, {"charge": "0", "sites_by_where_its_carriers_lie": {"on or beside the defect": 4, "some trapped elsewhere in the film": 2}, "sites_where_it_is_the_lowest_of_the_charges_tried_somewhere_in_the_gap": 2, "sites_by_unpaired_electrons": {"1": 6}, "sites_by_element_with_most_spin": {"O": 5, "Cl": 1}, "the_guests_spin_and_bonds_are_of": "the 4 of these sites with no carrier elsewhere", "spin_on_the_added_Cl_where_the_state_has_unpaired_electrons": {"mean": 0.3, "standard_deviation": 0.15, "sites": 4}, "bonds_of_the_added_Cl": {"Mg": {"mean_number": 1.5, "mean_length_angstrom": 2.54}, "Al": {"mean_number": 0.8, "mean_length_angstrom": 2.47}}, "formation_energy_in_hse06_ev": {"mean": 1.63, "standard_deviation": 0.8, "sites": 6}, "formation_energy_in_r2scan_ev": {"mean": 1.24, "standard_deviation": 0.84, "sites": 6}}, {"charge": "−1", "sites_where_it_is_the_lowest_of_the_charges_tried_somewhere_in_the_gap": 6, "sites_by_unpaired_electrons": {"0": 6}, "bonds_of_the_added_Cl": {"Mg": {"mean_number": 1.7, "mean_length_angstrom": 2.58}, "Al": {"mean_number": 1.3, "mean_length_angstrom": 2.39}}, "formation_energy_in_hse06_ev": {"mean": 2.82, "standard_deviation": 0.95, "sites": 6}, "formation_energy_in_r2scan_ev": {"mean": 1.71, "standard_deviation": 1.0, "sites": 6}}], "film": {"cells": 6, "atoms_in_a_cell": {"Al": 30, "Mg": 15, "O": 60}, "atoms_of_all_its_cells_by_number_of_bonds_in_r2scan": {"Al": {"4": 115, "5": 57, "6": 8}, "Mg": {"4": 20, "5": 57, "6": 13}, "O": {"2": 4, "3": 202, "4": 148, "5": 6}}, "density_in_r2scan_rvv10_g_per_cm3": 3.08, "static_dielectric_constant_in_r2scan": 8.49, "electronic_dielectric_constant_in_r2scan": 2.8, "gap_in_hse06_ev": 5.17, "gap_in_r2scan_ev": 4.1, "cells_found_to_trap_one_hole_stably_with_nothing_added_in_hse06": "6 of 6", "level_of_that_hole_above_valence_edge_in_hse06_ev": {"mean": 0.69, "standard_deviation": 0.19, "sites": 6}, "cells_found_to_trap_one_electron_stably_with_nothing_added_in_hse06": "1 of 6"}, "run_times": ["a batch of r²SCAN relaxations in our DFT code, 126 runs (105 to 106 atoms): 10 to 1,050 s each on 16 vCPUs (AMD EPYC, Intel Xeon).", "a batch of r²SCAN single points in our DFT code, 6 runs (105 atoms): 8 to 11 s each on 16 vCPUs (AMD EPYC).", "a batch of HSE06 relaxations in our DFT code, 32 runs (2 to 106 atoms): 10 to 773 s each on 16 vCPUs (AMD EPYC).", "a batch of HSE06 single points in our DFT code, 12 runs (105 to 106 atoms): 19 to 252 s each on 16 vCPUs (AMD EPYC)."]}